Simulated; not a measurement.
{"material": "amorphous Ta₆₁Si₃₉ oxide", "family": "amorphous high-κ oxides", "design": {"base": "Ta", "second": "Si", "second_percent": 39, "third": null, "third_percent": 0, "fourth": null, "fourth_percent": 0, "nitrogen": 0}, "nominal_atomic_percent": {"O": 69.74, "Si": 11.8, "Ta": 18.46}, "method": "One cell of this glass, which learned potentials quenched from the melt and DFT then relaxed. One cell's values scatter about the glass's. Springs kept the hot anions from pairing. So fast a quench leaves more disorder than a real glass has, and the composition may really crystallise or unmix. VASP then calculated the cells in r²SCAN+rVV10 at one k-point, without spin. A cell counts as relaxed if no force is over 0.15 eV/Å. A learned potential proposes how the ions follow a strain or a field, and directions in which it slides are pinned. That can leave one cell's modulus a fifth too high. The moduli are Voigt's averages, an upper bound. Neighbours are counted within 1.32 times the cation's usual distance to its three nearest anions, and their means are over the cations. The mean bond length averages each kind of bond's median. The formation energy is from the elements' crystals and molecules, whose runs had their own cutoff and k-meshes, with no correction. The electrons' responses are plain r²SCAN's. The spectrum is of independent electrons on a finer mesh, with the empty bands raised by HSE06's shift. Tauc's line is fitted where α is 30,000 to 200,000 per cm, and no gap is given where it ends well below the cells' lowest transitions. The index is at 633 nm, from ε∞ in a finite field, with that spectrum's dispersion.", "check_against_measurements": {"summary": "Against measurements on dense films and bulk glasses of oxides and oxynitrides, this method's mean error, and its root-mean-square error in a change, were: density 1% low and 5% (45 cases); Young's modulus 18% low and 21% (29 cases); index 1% high and 3% (34 cases); dielectric constant κ 3% low and 37% (76 cases); Tauc gap 13% low and 23% (31 cases, and 1 with no value). Over amorphous materials of all sorts, they were 1% high and 2% for 50 bond lengths, and 1% high and 13% for 53 coordination numbers. No formation energy or thermal conductivity was compared.", "properties": {"density": {"bar": "met", "least_change_taken_as_resolved": "12%"}, "Young's modulus": {"bar": "missed, with an error in a change of 21% (23% among films), against a bar of 11% and 64% for predicting no change", "least_change_taken_as_resolved": "26%"}, "refractive index": {"bar": "missed, with an error in a change of 4.1% among films, against a bar of 3.5% and 19% for predicting no change", "least_change_taken_as_resolved": "7%"}, "dielectric constant κ": {"bar": "missed, with an error in a change of 37% (45% among films), against a bar of 15% and 90% for predicting no change", "least_change_taken_as_resolved": "57%"}, "Tauc gap": {"bar": "missed, with an error in a change of 23%, against a bar of 9% and 39% for predicting no change", "least_change_taken_as_resolved": "26%"}, "mean bond length": {"bar": "missed, with an error in a change of 2.7% among films, against a bar of 2% and 22% for predicting no change", "least_change_taken_as_resolved": "4%"}, "mean coordination number": {"bar": "missed, with an error in a change of 13% (15% among films), against a bar of 10% and 69% for predicting no change", "least_change_taken_as_resolved": "17%"}}}, "atoms_in_the_cell": {"O": 69, "Si": 12, "Ta": 18}, "density_g_per_cm3": 5.083, "youngs_modulus_gpa": 71.174, "mean_coordination": 4.767, "mean_bond_length_angstrom": 1.825, "formation_energy_ev_per_atom": -2.981, "static_dielectric_constant": 9.052, "refractive_index": 1.793, "tauc_gap_ev": 4.98, "bulk_modulus_gpa": 50.284, "shear_modulus_gpa": 28.152, "electronic_dielectric_constant": 3.115, "hse06_gap_between_levels_at_gamma_ev": 5.253, "failures": [], "structure_from_the_learned_potential": {"cubic_cell_side_angstrom": 11.641, "positions_angstrom": {"O": [[2.185, 2.697, 9.923], [7.831, 5.033, 10.866], [9.022, 1.209, 7.493], [5.789, 1.377, 7.903], [8.728, 0.316, 0.813], [11.284, 7.849, 1.991], [3.301, 0.66, 7.422], [11.06, 11.252, 7.676], [5.302, 10.576, 8.546], [7.677, 8.354, 6.481], [1.258, 7.406, 8.251], [1.355, 2.597, 7.483], [4.288, 4.52, 2.238], [9.938, 0.077, 10.143], [7.551, 9.744, 1.913], [3.32, 8.79, 8.907], [6.214, 6.412, 2.033], [5.954, 5.036, 6.682], [8.374, 5.811, 5.807], [9.914, 6.703, 9.895], [1.877, 9.401, 6.728], [8.895, 10.725, 6.172], [8.24, 7.45, 0.637], [4.084, 0.784, 9.897], [3.881, 6.832, 0.836], [0.738, 1.62, 2.921], [6.901, 8.217, 9.984], [5.564, 4.411, 0.101], [10.955, 6.38, 4.532], [4.183, 9.104, 2.148], [9.509, 9.175, 8.233], [4.252, 2.015, 3.014], [3.582, 2.229, 0.436], [10.577, 9.161, 10.889], [9.956, 3.803, 7.233], [2.532, 0.092, 2.118], [6.552, 2.638, 2.591], [6.265, 2.065, 11.619], [7.249, 0.182, 3.72], [11.133, 2.461, 9.309], [1.804, 0.523, 11.196], [4.055, 6.812, 3.444], [0.9, 9.779, 9.208], [0.584, 7.027, 10.89], [9.916, 10.08, 3.302], [6.305, 2.507, 5.557], [8.859, 7.561, 3.411], [2.169, 8.847, 0.483], [4.583, 0.222, 4.605], [5.267, 3.672, 9.239], [6.094, 8.432, 3.777], [0.745, 4.668, 9.135], [5.454, 7.605, 7.865], [0.908, 8.678, 4.314], [10.549, 3.749, 4.64], [4.641, 8.983, 11.147], [8.794, 2.349, 10.562], [10.209, 8.608, 5.702], [1.938, 11.001, 4.686], [10.81, 0.921, 5.515], [3.58, 8.978, 4.781], [2.3, 1.98, 5.202], [3.884, 3.158, 6.927], [7.574, 3.379, 8.549], [9.526, 1.369, 3.099], [7.753, 6.24, 8.542], [10.997, 1.512, 0.49], [10.78, 6.208, 7.377], [0.151, 10.467, 1.155]], "Si": [[1.884, 8.897, 8.244], [4.613, 6.078, 2.095], [4.484, 8.375, 3.593], [3.719, 8.452, 0.726], [9.966, 0.174, 6.667], [9.608, 1.137, 11.366], [2.071, 9.462, 5.132], [9.034, 9.167, 6.633], [2.977, 1.565, 10.751], [2.704, 2.052, 6.768], [4.613, 0.424, 8.409], [0.951, 3.06, 8.976]], "Ta": [[6.906, 6.654, 7.045], [5.189, 8.863, 9.304], [8.152, 6.83, 10.511], [5.707, 3.275, 7.382], [8.606, 11.165, 2.548], [10.107, 5.303, 5.873], [5.959, 1.536, 4.03], [10.684, 10.218, 9.291], [2.932, 0.744, 3.858], [7.398, 7.886, 2.384], [9.354, 2.678, 8.543], [5.084, 3.007, 1.346], [0.003, 6.36, 9.138], [10.9, 2.028, 4.033], [6.685, 3.491, 10.501], [0.314, 8.513, 0.415], [10.745, 8.173, 3.909], [0.883, 0.466, 1.186]]}}, "structure_relaxed_by_dft": {"cubic_cell_side_angstrom": 11.535, "positions_angstrom": {"O": [[2.055, 2.549, 9.841], [7.541, 5.133, 10.701], [8.917, 1.107, 7.577], [5.602, 1.468, 7.622], [8.784, 0.452, 1.009], [11.211, 7.626, 2.072], [3.075, 0.816, 7.301], [11.031, 10.993, 7.826], [5.125, 10.536, 8.222], [7.479, 8.426, 6.265], [1.755, 6.782, 8.205], [1.382, 2.98, 7.391], [4.206, 4.495, 2.255], [9.777, 11.441, 10.178], [7.653, 9.708, 2.027], [3.136, 8.855, 8.941], [6.158, 6.367, 1.969], [5.818, 5.128, 6.389], [8.358, 5.839, 5.793], [9.829, 6.784, 9.744], [1.85, 9.052, 6.652], [9.003, 10.684, 6.057], [8.131, 7.479, 0.554], [4.075, 0.811, 9.709], [3.8, 6.82, 0.822], [1.048, 1.572, 2.827], [6.818, 8.294, 9.78], [5.064, 4.498, 11.495], [10.955, 6.25, 4.549], [4.289, 9.058, 2.111], [9.074, 9.152, 8.199], [4.15, 2.048, 2.96], [3.43, 2.059, 0.447], [10.482, 9.047, 10.988], [9.77, 3.826, 7.302], [2.66, 11.377, 2.132], [6.432, 2.594, 2.389], [6.105, 2.268, 11.309], [7.309, 0.301, 3.753], [11.029, 2.179, 9.036], [1.857, 0.229, 11.029], [4.019, 6.79, 3.416], [0.422, 8.733, 8.863], [0.627, 6.893, 10.937], [9.929, 9.88, 3.449], [6.412, 2.659, 5.371], [8.827, 7.407, 3.373], [2.174, 8.871, 0.52], [4.55, 0.388, 4.641], [4.944, 3.901, 8.858], [6.117, 8.336, 3.793], [0.432, 4.542, 9.358], [5.29, 7.591, 7.744], [0.962, 8.61, 4.232], [10.684, 3.658, 4.756], [4.633, 8.969, 11.016], [8.896, 2.33, 10.536], [10.103, 8.405, 5.787], [1.954, 10.941, 4.779], [10.977, 1.026, 5.852], [3.63, 8.978, 4.739], [1.902, 1.998, 5.086], [3.84, 3.164, 6.428], [7.333, 3.317, 8.464], [9.94, 1.159, 3.371], [7.587, 6.265, 8.374], [11.092, 1.449, 0.435], [10.837, 6.193, 7.352], [0.118, 10.335, 1.341]], "Si": [[1.863, 8.399, 8.102], [4.556, 6.05, 2.057], [4.516, 8.33, 3.568], [3.726, 8.445, 0.707], [10.009, 0.176, 6.798], [9.64, 1.093, 11.314], [2.097, 9.365, 5.095], [8.884, 9.131, 6.529], [2.895, 1.414, 10.602], [2.547, 2.204, 6.589], [4.46, 0.5, 8.164], [0.843, 3.031, 8.917]], "Ta": [[6.786, 6.696, 6.838], [5.059, 8.882, 9.126], [8.048, 6.906, 10.3], [5.6, 3.356, 7.108], [8.73, 11.124, 2.7], [10.084, 5.25, 5.924], [5.933, 1.59, 3.956], [10.405, 9.9, 9.272], [2.865, 0.748, 3.75], [7.389, 7.832, 2.352], [9.174, 2.631, 8.582], [4.902, 3.006, 1.262], [0.124, 6.354, 9.131], [11.288, 1.99, 4.286], [6.263, 3.768, 10.234], [0.345, 8.374, 0.551], [10.681, 8.049, 3.958], [0.995, 0.362, 1.182]]}}, "run_times": ["melt and quench on the learned potential PET-MAD-S 1.6 (with VASP's single points, to correct its pressure), 6 runs (96 to 99 atoms): 4,635 to 9,447 s each on 4 vCPUs (AMD EPYC).", "r²SCAN+rVV10 relaxation in VASP, 6 runs (96 to 99 atoms): 277 to 2,237 s each on 16 vCPUs (AMD EPYC, Intel Xeon).", "r²SCAN response to a field in VASP, 4 runs (96 to 99 atoms): 1,302 to 2,199 s each on 16 vCPUs (AMD EPYC, Intel Xeon).", "r²SCAN+rVV10 force constants in VASP, 4 runs (96 to 99 atoms): 519 to 772 s each on 16 vCPUs (AMD EPYC, Intel Xeon).", "r²SCAN+rVV10 elastic constants in VASP, 6 runs (96 to 99 atoms): 860 to 1,251 s each on 16 vCPUs (AMD EPYC, Intel Xeon).", "HSE06 levels in VASP, 4 runs (96 to 99 atoms): 177 to 342 s each on 16 vCPUs (AMD EPYC, Intel Xeon).", "r²SCAN optical spectrum in VASP, 4 runs (96 to 99 atoms): 544 to 957 s each on 16 vCPUs (AMD EPYC, Intel Xeon).", "r²SCAN response to a field in VASP (again, by damped steps, as the Born charges had missed their sum rule), 2 runs (96 to 99 atoms): 2,467 to 2,967 s each on 16 vCPUs (Intel Xeon)."]}